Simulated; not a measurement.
{"formula": "C7H7MnN7O", "space_group": "Cc", "property": "lattice thermal conductivity", "of": {"temperature_K": 600}, "method": {"name": "the phonons' Boltzmann equation with three-phonon, four-phonon and isotope scattering but none by spins, and wave-like tunnelling between branches, on forces from r²SCAN+rVV10", "program": "The DFT code, phono3py 4.13 and FourPhonon 1.3, with our own scripts for the force constants", "known_error": "In our tests near 300 K, some in PBEsol, crystals that were too anharmonic for this method or had imaginary modes came out at 0.3 to 4 times the measured value."}, "notes": ["The forces are those of the antiferromagnetic state that was calculated, at 0 K. Heat that the spins carry is left out, and so is their scattering of phonons. That scattering would lower the lattice's part, above all where the spins are disordered. In our test at 300 K, MnF₂, MnO and MnTe, and NiO and Fe₂O₃ with a U, came out at 0.7 to 1.4 times their measured conductivities, but Cr₂O₃ at 3.4 times.", "An element's sites are numbered in the order in which the structure lists them.", "Wavevectors q are in the reciprocal axes of the conventional cell.", "The remaining notes are on the crystal's structure and ground state.", "r²SCAN makes azides too stable beside N₂. So an azide can seem stable though the real one would release energy by giving off N₂.", "Without a U, the gap in r²SCAN+rVV10 of a compound with moments on an open d shell can be several times too narrow.", "r²SCAN+rVV10 can choose the wrong magnetic order, or give one to a crystal that really has none."], "caution": "Some of these results are doubtful; see the notes after them.", "structure": {"cell": {"a": 11.218, "b": 11.21, "c": 8.487, "beta": 115.63}, "sites": [["Mn", "4a", 0.0006, 0.173, 0.002], ["C", "4a", 0.0941, 0.3964, 0.5924], ["C", "4a", 0.1395, 0.4866, 0.521], ["C", "4a", 0.1601, 0.2878, 0.6313], ["C", "4a", 0.2498, 0.4656, 0.4904], ["C", "4a", 0.2698, 0.2742, 0.597], ["C", "4a", 0.3127, 0.0624, 0.7222], ["C", "4a", 0.35, 0.1632, 0.6388], ["O", "4a", 0.4473, 0.1585, 0.6073], ["N", "4a", 0.0471, 0.0594, 0.3421], ["N", "4a", 0.1018, 0.1153, 0.2762], ["N", "4a", 0.1893, 0.2243, 0.0212], ["N", "4a", 0.2949, 0.2356, 0.1372], ["N", "4a", 0.3133, 0.3617, 0.5265], ["N", "4a", 0.4026, 0.2456, 0.2479], ["N", "4a", 0.4929, 0.5062, 0.4112], ["H", "4a", 0.0097, 0.4102, 0.6204], ["H", "4a", 0.0921, 0.4271, 0.9907], ["H", "4a", 0.1269, 0.2164, 0.6884], ["H", "4a", 0.2143, 0.0285, 0.637], ["H", "4a", 0.2899, 0.466, 0.9366], ["H", "4a", 0.3055, 0.0927, 0.8403], ["H", "4a", 0.3843, -0.0096, 0.7548]], "relaxed_in": "r²SCAN+rVV10", "starting_structure": "a measured one from the Crystallography Open Database"}, "values": {"conductivity_W_per_m_K": null}, "ground_state": {"method": "r²SCAN+rVV10", "program": "dft", "energy_above_hull_meV_per_atom": 319, "magnetic_order": "antiferromagnetic"}, "notes_on_the_results": {"notes": ["The conductivity isn't settled, since the calculation gives its phonons a mean width of 54.1% of their frequencies, counting none as over 100%, which is too wide for the method, whose limit is 8%. That width may be the method's error, since the crystal has stiff bonds, with phonons up to 3219 cm⁻¹, and where such bonds swing, as in a molecular ion, this method can overstate four-phonon scattering. Without four-phonon scattering, whose calculated rates are unsure once they are so high, the mean width would be 6.1%. The fitted force constants give no imaginary phonon.", "The solution itself came to 2.88 W/(m K), as a mean over directions. That and the figures below may be far off, and count as no values. In our tests, crystals that were too anharmonic mostly came out at 0.4 to 0.9 times their measured conductivities, but CuI at 4 times. The force constants were fitted to the forces in 142 randomly displaced supercells, with Born charges found by perturbation theory with PBEsol+U, on the crystal as relaxed in that, with a U of 3.9 eV on Mn.", "By direction, the solution came to 3.58 W/(m K) along a, 3.05 along b and 2.54 along c, and its principal values are 1.93, 3.05 and 3.65. The lowest lies 11° from the normal to a and b.", "The heat capacity is 2.65 MJ/(m³ K). In displacements as large as classical thermal motion's, the cubic forces are 20% of the harmonic ones. The strongest bonds set that figure, which says little of a loosely held atom. Over all the modes, most of which carry little heat, the phonons' widths are on average 54.1% of their frequencies, and would be 6.1% without four-phonon scattering. Four-phonon collisions make 82% of the scattering of those that carry the heat.", "Half of the heat is carried by phonons below 32 cm⁻¹, and nine tenths below 123, in a spectrum that reaches 3219 and whose widest gap runs from 2176 to 3028. Half is carried by free paths of over 0.82 nm, in modes that hold 0.20% of the heat capacity. Half is carried by phonons that are faster than 2.1 km/s, and half by those that live longer than 0.57 ps. These medians follow whichever modes still carry the heat, so more scattering can raise them.", "By frequency, in steps of 50 cm⁻¹ from zero, the shares of the heat are 78, 10, 3, 3, 1 and 1%, with 4% above 300. By branch, counted from the lowest at each wavevector, the first 6 carry 29, 31, 18, 1, 2 and 1%, and the other 132 together 18%.", "These are the 8 modes with the largest shares of the heat on this mesh of 90 wavevectors, each with its number of equivalent wavevectors, its frequency, speed and lifetime, and their joint share: branch 3 at q = (0, 0, 1/5), ×2, 35 cm⁻¹, 3.8 km/s, 0.60 ps, 11.1%; branch 1 at q = (0, 0, 1/5), ×2, 14 cm⁻¹, 1.7 km/s, 2.7 ps, 9.5%; branch 2 at q = (0, 1/3, 0), ×2, 26 cm⁻¹, 2.4 km/s, 0.70 ps, 6.4%; branch 2 at q = (1/3, 0, 0), ×2, 27 cm⁻¹, 2.3 km/s, 0.71 ps, 5.9%; branch 2 at q = (1/3, 0, −1/5), ×2, 28 cm⁻¹, 2.5 km/s, 0.57 ps, 5.5%; branch 1 at q = (1/3, 0, 0), ×2, 25 cm⁻¹, 2.3 km/s, 0.57 ps, 4.7%; branch 2 at q = (0, 1/3, 1/5), ×4, 34 cm⁻¹, 2.3 km/s, 0.33 ps, 4.3%; branch 1 at q = (1/3, 0, −1/5), ×2, 20 cm⁻¹, 2.2 km/s, 0.58 ps, 4.3%. The modes nearest Γ also stand for the longer waves that the mesh misses, so their shares, and those of the lowest frequencies, depend on the mesh. The four-phonon rates are sampled at random, so the lifetime and share of a mode that is scattered mostly that way can be far off.", "It would be 7% higher without four-phonon scattering, the same with one isotope of each element, and the same by relaxation times. Tunnelling between modes gives 99% of it, or 2.9 W/(m K), which is left out of the shares of the heat above. In grains of 100 nm, whose walls scatter every phonon, it is 2.88 W/(m K), or 100% as much. That includes 2.9 W/(m K) of tunnelling, which was calculated again with the walls' scattering added to the modes' widths. Of the heat in those grains, tunnelling aside, half is carried below 32 cm⁻¹ and nine tenths below 125, and the lowest three branches carry 78%. With tunnelling, the conductivity within such a grain is 3.58 W/(m K) along a, 3.05 along b and 2.54 along c. Tunnelling isn't calculated again for the mean values without four-phonon scattering and with one isotope of each element, but is held at 2.9 W/(m K).", "By the fitted force constants, the lowest optical mode at Γ is 49 cm⁻¹, with 56% of its kinetic energy on C (12% on C1 and 11% on C2) and 28% on N (12% on N6); and the lowest mode of the waves that double the cell, at q = (0, 0, 1/2), is 32 cm⁻¹, with 36% of its kinetic energy on C, 34% on N and 20% on Mn. Under 40 cm⁻¹ the fit can be off by tens of cm⁻¹, and can hide a weak instability. A mode can be low because its atoms are heavy, so these shares needn't show which atom is held most loosely.", "At 600 K its phonons are strongly damped. Heat then also shifts their frequencies, which is left out, and can change the value by a third or more. The widths and the four-phonon share may be too high, and the conductivity too low, since the crystal has stiff bonds, with phonons up to 3219 cm⁻¹, and where such bonds swing, as in a molecular ion, this method can overstate four-phonon scattering. Hydrogen's zero-point motion is large, and its effect on the force constants is left out. In our test, r²SCAN gave LiH 1.5 times its measured conductivity, and NaH 3 times a pressed pellet's.", "In its harmonic spectrum, by frozen waves, a mode at Γ or on the zone's boundary is too soft, beside the calculation's noise, to be sure of its frequency or that it's real."]}, "run_times": {"this_property": ["Drawing of randomly displaced supercells: 17 s on 4 vCPUs (AMD EPYC).", "r²SCAN+rVV10 single point, 146 runs (spin-polarised): from 16 s (138 atoms, 4 k-points) to 2.0 min (230 atoms, 12 k-points) on 16 vCPUs (AMD EPYC), summing to 96 min.", "PBEsol+U single point, 2 runs (46 atoms, spin-polarised): 15 s (24 k-points) and 60 s (84 k-points) on 16 vCPUs (AMD EPYC).", "PBEsol+U relaxation, 2 runs (46 atoms, spin-polarised): 24 s (3×3×3 k-mesh, 2 steps) and 69 s (24 k-points, 14 steps) on 16 vCPUs (AMD EPYC).", "PBEsol+U single point with band energies, 3 runs (46 atoms, 84 k-points, spin-polarised): from 69 s (bands at 30 k-points) to 1.8 min (bands at 97 k-points) on 16 vCPUs (AMD EPYC), summing to 4.4 min.", "PBEsol+U DFPT permittivity and Born charges with their ground state (46 atoms, 36 k-points, further k-points of its own for the field's response, spin-polarised): 2.2 min on 16 vCPUs (AMD EPYC).", "phono3py and FourPhonon, phonon Boltzmann transport with three-phonon scattering and randomly sampled four-phonon processes, after a fit of force constants to given forces (46 atoms, 90 three-phonon q-points): 88 min on 16 vCPUs (Intel Xeon).", "Together these used 52 vCPU-hours."]}}